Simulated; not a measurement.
{"formula": "BaCaGeS4", "space_group": "P2_1/m", "property": "band gap under pressure", "method": {"name": "r²SCAN+rVV10, from cells of slightly less and more volume with the shape and atoms relaxed, at 0 K", "program": "dft", "known_error": "In our tests of r²SCAN on nine mostly stiff crystals without moments, the gap's dE/d ln V was on average 1.0 eV from the measured one and its dE/dP 7 meV per GPa, though a soft crystal's error per GPa can be many times that."}, "notes": ["The remaining notes are on the crystal's structure and ground state.", "The gap in r²SCAN+rVV10 is typically 20 to 30% too narrow, by our tests."], "caution": "Some of these results are doubtful; see the notes after them.", "values": {"gap_slope_with_pressure_meV_per_GPa": null, "gap_slope_with_log_volume_eV": null, "least_direct_gap_slope_with_log_volume_eV": null, "hydrostatic_bulk_modulus_GPa": 39.1}, "structure": {"cell": {"a": 6.6, "b": 6.697, "c": 8.36, "beta": 107.79}, "sites": [["Ba", "2e", 0.2382, 0.25, 0.4342], ["Ca", "2e", 0.27, 0.25, 0.9452], ["Ge", "2e", 0.7217, 0.25, 0.8179], ["S", "2e", 0.9109, 0.25, 0.64], ["S", "2e", 0.9233, 0.25, 0.0789], ["S", "4f", 0.5004, 0.0051, 0.2319]], "relaxed_in": "r²SCAN+rVV10", "starting_structure": "a calculated one, made by putting other elements into a structure from the Materials Project or the Crystallography Open Database and relaxing it with the learned potential PET-OMat"}, "ground_state": {"method": "r²SCAN+rVV10", "program": "dft", "energy_above_hull_meV_per_atom": 11, "band_gap_eV": 2.81, "magnetic_order": "none"}, "notes_on_the_results": {"notes": ["With 2% less and more volume (steps of 0.02 in ln V), and the shape and atoms relaxed, the pressure changes by +0.82 and −0.74 GPa, which is a bulk modulus of 39.1 GPa. Each 1% of volume changes a by 0.36%, b by 0.40% and c by 0.22%, and the angles too.", "The r²SCAN+rVV10 gap changes by −21 meV when squeezed and by +10 meV when stretched. Those make no single slope. The squeezed side alone gives a dE/d ln V of 1.05 eV and the stretched side 0.50, and neither counts as a result.", "The least direct gap changes by −6 meV when squeezed and by −15 meV when stretched. Those make no single slope. The squeezed side alone gives a dE/d ln V of 0.31 eV and the stretched side −0.73, and neither counts as a result.", "In this method a strain lowers the structure's energy, so it is mechanically unstable, and these results are for it with its symmetry kept."]}, "run_times": {"this_property": ["r²SCAN+rVV10 relaxation in a fixed cell, 7 runs (14 atoms, 120 k-points): from 13 s (3 steps) to 24 s (4 steps) on 16 vCPUs (AMD EPYC), summing to 2.1 min.", "r²SCAN+rVV10 single point with band energies, 3 runs (14 atoms, 24 k-points, bands at 50 k-points): 7 to 10 s each on 16 vCPUs (AMD EPYC), summing to 26 s.", "Together these used 41 vCPU-minutes."]}}